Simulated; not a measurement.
{"series": "A molecule breaks one of a surface atom's bonds (the etchant: HCl; the proton's relay: none; the surface: Ge(100)-(2×1), with one H on each dimer atom; the site: 1; the atom's end groups at first: Cl; the kind of bond: one to the solid; the earlier steps' gas: HCl)", "what_changes": "the number of earlier steps on that atom, and where an atom has unlike bonds the one that breaks", "about": "These values are gathered from the members' own records, and the series may have further members that aren't given here. A pair of members is compared in the methods that have both. The methods disagree on it if two put it in opposite orders, each by more than any stated margin, and it's otherwise too close to tell if one is within that margin. Signs are counted likewise. A percentage is null where the mean size is within the margin. Agreement between methods doesn't show that they're right.", "quantities": [{"quantity": "the barrier from the lowest earlier minimum on the surface to the saddle, in eV", "methods_and_checks": [{"for": ["0, (*Ge)₂(*GeH)GeCl, bond to *Ge (a back bond)", "0, (*Ge)₂(*GeH)GeCl, bond to *GeH (a dimer bond)"], "about": "Plane-wave PAW DFT on slabs in VASP 6.6.1, with no zero-point terms. A learned potential proposed the structures, r²SCAN+rVV10 converged them, and any other method is a single point on those. Where 17 saddles from the same search were set against experiments, mostly for small molecules on silicon and metals, r²SCAN+rVV10's energy from the gas was off by 0.38 eV on average (70% of their mean size), and too low in 16. Against seven measured activation energies of eliminations from silanes, halodisilanes and germanes in the gas, r²SCAN+rVV10 with zero-point terms was off by 0.18 eV on average (8%), and missed our mark on the changes between like reactions (0.28 eV off, or about 100% of their mean size). On those molecules ωB97M-V (7%) and CCSD(T) (5%) met our marks. The highest step of one atom's removal didn't predict the measured activation energies of eight whole etches of Si and SiO₂, and missed our mark. Three of those, all by halogens or their atoms, had a stage for which no path to a stable product was found, and the other five were off by 0.8 eV on average (about 80%). These checks, and any counts of repeated searches, are from calculations in our DFT code, another code. The quickest 26 of 28 steps that were searched afresh in both codes had the same sort of outcome, though in one a search found only a part of the path. Their r²SCAN+rVV10 barriers and other energies differed by a mean 0.018 eV (under 2%), and by at most 0.05 eV but for two reaction energies (0.13 and 0.28 eV), whose searches probably found different products. The other 2 weren't compared. RPBE has no dispersion term, so can put a state that dispersion binds, as it does a large adsorbed molecule, far too high. The methods' agreement is therefore also counted without it. A value “on a cluster” is a hybrid's on the slab, corrected to the named method on a cluster that is cut from it, and so isn't independent of that hybrid's."}, {"for": ["1, (*Ge)₂GeCl₂, bond to *Ge (a back bond)"], "about": "Plane-wave PAW DFT on slabs in VASP 6.6.1, with no zero-point terms. A learned potential proposed the structures, r²SCAN+rVV10 converged them, and any other method is a single point on those. Where 17 saddles from the same search were set against experiments, mostly for small molecules on silicon and metals, r²SCAN+rVV10's energy from the gas was off by 0.38 eV on average (70% of their mean size), and too low in 16. Against seven measured activation energies of eliminations from silanes, halodisilanes and germanes in the gas, r²SCAN+rVV10 with zero-point terms was off by 0.18 eV on average (8%), and missed our mark on the changes between like reactions (0.28 eV off, or about 100% of their mean size). On those molecules ωB97M-V (7%) and CCSD(T) (5%) met our marks. The highest step of one atom's removal didn't predict the measured activation energies of eight whole etches of Si and SiO₂, and missed our mark. Three of those, all by halogens or their atoms, had a stage for which no path to a stable product was found, and the other five were off by 0.8 eV on average (about 80%). These checks, and any counts of repeated searches, are from calculations in our DFT code, another code. The quickest 26 of 28 steps that were searched afresh in both codes had the same sort of outcome, though in one a search found only a part of the path. Their r²SCAN+rVV10 barriers and other energies differed by a mean 0.018 eV (under 2%), and by at most 0.05 eV but for two reaction energies (0.13 and 0.28 eV), whose searches probably found different products. The other 2 weren't compared. RPBE has no dispersion term, so can put a state that dispersion binds, as it does a large adsorbed molecule, far too high. The methods' agreement is therefore also counted without it."}], "members": [{"member": "0, (*Ge)₂(*GeH)GeCl, bond to *Ge (a back bond)", "r²SCAN+rVV10": 1.53, "HSE06-D3(BJ)": 1.65, "rev-vdW-DF2": 1.42, "RPBE": 1.72, "ωB97M-V on a cluster": 1.75}, {"member": "0, (*Ge)₂(*GeH)GeCl, bond to *GeH (a dimer bond)", "r²SCAN+rVV10": 1.5, "HSE06-D3(BJ)": 1.63, "rev-vdW-DF2": 1.38, "RPBE": 1.68, "ωB97M-V on a cluster": 1.76}, {"member": "1, (*Ge)₂GeCl₂, bond to *Ge (a back bond)", "note": "No path was found."}], "agreement": {"margin": 0.03, "all methods but RPBE and ωB97M-V on a cluster": {"on_each_member's_sign": {"agree": 2, "disagree": 0}, "on_each_pair's_order": {"agree": 0, "disagree": 0, "too_close_to_tell": 1}}, "all methods": {"on_each_member's_sign": {"agree": 2, "disagree": 0}, "on_each_pair's_order": {"agree": 0, "disagree": 0, "too_close_to_tell": 1}}, "HSE06-D3(BJ) against r²SCAN+rVV10": {"on_each_member's_sign": {"agree": 2, "disagree": 0}, "on_each_pair's_order": {"agree": 0, "disagree": 0, "too_close_to_tell": 1}, "mean_difference": 0.125, "mean_absolute_difference_as_percent_of_the_mean_size": 8.3, "mean_absolute_difference_in_changes_between_members_as_percent_of_their_mean_size": 33.3}, "rev-vdW-DF2 against r²SCAN+rVV10": {"on_each_member's_sign": {"agree": 2, "disagree": 0}, "on_each_pair's_order": {"agree": 0, "disagree": 0, "too_close_to_tell": 1}, "mean_difference": -0.115, "mean_absolute_difference_as_percent_of_the_mean_size": 7.6, "mean_absolute_difference_in_changes_between_members_as_percent_of_their_mean_size": 33.3}, "RPBE against r²SCAN+rVV10": {"on_each_member's_sign": {"agree": 2, "disagree": 0}, "on_each_pair's_order": {"agree": 0, "disagree": 0, "too_close_to_tell": 1}, "mean_difference": 0.185, "mean_absolute_difference_as_percent_of_the_mean_size": 12.2, "mean_absolute_difference_in_changes_between_members_as_percent_of_their_mean_size": 33.3}, "ωB97M-V on a cluster against r²SCAN+rVV10": {"on_each_member's_sign": {"agree": 2, "disagree": 0}, "on_each_pair's_order": {"agree": 0, "disagree": 0, "too_close_to_tell": 1}, "mean_difference": 0.24, "mean_absolute_difference_as_percent_of_the_mean_size": 15.8, "mean_absolute_difference_in_changes_between_members_as_percent_of_their_mean_size": 133.3}}}, {"quantity": "the largest rise on the whole way from the reactants to the products, any desorption included, in eV", "methods_and_checks": [{"for": ["0, (*Ge)₂(*GeH)GeCl, bond to *Ge (a back bond)", "0, (*Ge)₂(*GeH)GeCl, bond to *GeH (a dimer bond)"], "about": "Plane-wave PAW DFT on slabs in VASP 6.6.1, with no zero-point terms. A learned potential proposed the structures, r²SCAN+rVV10 converged them, and any other method is a single point on those. Where 17 saddles from the same search were set against experiments, mostly for small molecules on silicon and metals, r²SCAN+rVV10's energy from the gas was off by 0.38 eV on average (70% of their mean size), and too low in 16. Against seven measured activation energies of eliminations from silanes, halodisilanes and germanes in the gas, r²SCAN+rVV10 with zero-point terms was off by 0.18 eV on average (8%), and missed our mark on the changes between like reactions (0.28 eV off, or about 100% of their mean size). On those molecules ωB97M-V (7%) and CCSD(T) (5%) met our marks. The highest step of one atom's removal didn't predict the measured activation energies of eight whole etches of Si and SiO₂, and missed our mark. Three of those, all by halogens or their atoms, had a stage for which no path to a stable product was found, and the other five were off by 0.8 eV on average (about 80%). These checks, and any counts of repeated searches, are from calculations in our DFT code, another code. The quickest 26 of 28 steps that were searched afresh in both codes had the same sort of outcome, though in one a search found only a part of the path. Their r²SCAN+rVV10 barriers and other energies differed by a mean 0.018 eV (under 2%), and by at most 0.05 eV but for two reaction energies (0.13 and 0.28 eV), whose searches probably found different products. The other 2 weren't compared. RPBE has no dispersion term, so can put a state that dispersion binds, as it does a large adsorbed molecule, far too high. The methods' agreement is therefore also counted without it. A value “on a cluster” is a hybrid's on the slab, corrected to the named method on a cluster that is cut from it, and so isn't independent of that hybrid's."}, {"for": ["1, (*Ge)₂GeCl₂, bond to *Ge (a back bond)"], "about": "Plane-wave PAW DFT on slabs in VASP 6.6.1, with no zero-point terms. A learned potential proposed the structures, r²SCAN+rVV10 converged them, and any other method is a single point on those. Where 17 saddles from the same search were set against experiments, mostly for small molecules on silicon and metals, r²SCAN+rVV10's energy from the gas was off by 0.38 eV on average (70% of their mean size), and too low in 16. Against seven measured activation energies of eliminations from silanes, halodisilanes and germanes in the gas, r²SCAN+rVV10 with zero-point terms was off by 0.18 eV on average (8%), and missed our mark on the changes between like reactions (0.28 eV off, or about 100% of their mean size). On those molecules ωB97M-V (7%) and CCSD(T) (5%) met our marks. The highest step of one atom's removal didn't predict the measured activation energies of eight whole etches of Si and SiO₂, and missed our mark. Three of those, all by halogens or their atoms, had a stage for which no path to a stable product was found, and the other five were off by 0.8 eV on average (about 80%). These checks, and any counts of repeated searches, are from calculations in our DFT code, another code. The quickest 26 of 28 steps that were searched afresh in both codes had the same sort of outcome, though in one a search found only a part of the path. Their r²SCAN+rVV10 barriers and other energies differed by a mean 0.018 eV (under 2%), and by at most 0.05 eV but for two reaction energies (0.13 and 0.28 eV), whose searches probably found different products. The other 2 weren't compared. RPBE has no dispersion term, so can put a state that dispersion binds, as it does a large adsorbed molecule, far too high. The methods' agreement is therefore also counted without it."}], "members": [{"member": "0, (*Ge)₂(*GeH)GeCl, bond to *Ge (a back bond)", "r²SCAN+rVV10": 1.53, "HSE06-D3(BJ)": 1.65, "rev-vdW-DF2": 1.42, "RPBE": 1.84, "ωB97M-V on a cluster": 1.75}, {"member": "0, (*Ge)₂(*GeH)GeCl, bond to *GeH (a dimer bond)", "r²SCAN+rVV10": 1.5, "HSE06-D3(BJ)": 1.63, "rev-vdW-DF2": 1.38, "RPBE": 1.68, "ωB97M-V on a cluster": 1.76}, {"member": "1, (*Ge)₂GeCl₂, bond to *Ge (a back bond)", "note": "No path was found."}], "agreement": {"margin": 0.03, "all methods but RPBE and ωB97M-V on a cluster": {"on_each_member's_sign": {"agree": 2, "disagree": 0}, "on_each_pair's_order": {"agree": 0, "disagree": 0, "too_close_to_tell": 1}}, "all methods": {"on_each_member's_sign": {"agree": 2, "disagree": 0}, "on_each_pair's_order": {"agree": 0, "disagree": 0, "too_close_to_tell": 1}}, "HSE06-D3(BJ) against r²SCAN+rVV10": {"on_each_member's_sign": {"agree": 2, "disagree": 0}, "on_each_pair's_order": {"agree": 0, "disagree": 0, "too_close_to_tell": 1}, "mean_difference": 0.125, "mean_absolute_difference_as_percent_of_the_mean_size": 8.3, "mean_absolute_difference_in_changes_between_members_as_percent_of_their_mean_size": 33.3}, "rev-vdW-DF2 against r²SCAN+rVV10": {"on_each_member's_sign": {"agree": 2, "disagree": 0}, "on_each_pair's_order": {"agree": 0, "disagree": 0, "too_close_to_tell": 1}, "mean_difference": -0.115, "mean_absolute_difference_as_percent_of_the_mean_size": 7.6, "mean_absolute_difference_in_changes_between_members_as_percent_of_their_mean_size": 33.3}, "RPBE against r²SCAN+rVV10": {"on_each_member's_sign": {"agree": 2, "disagree": 0}, "on_each_pair's_order": {"agree": 0, "disagree": 0, "too_close_to_tell": 1}, "mean_difference": 0.245, "mean_absolute_difference_as_percent_of_the_mean_size": 16.2, "mean_absolute_difference_in_changes_between_members_as_percent_of_their_mean_size": 433.3}, "ωB97M-V on a cluster against r²SCAN+rVV10": {"on_each_member's_sign": {"agree": 2, "disagree": 0}, "on_each_pair's_order": {"agree": 0, "disagree": 0, "too_close_to_tell": 1}, "mean_difference": 0.24, "mean_absolute_difference_as_percent_of_the_mean_size": 15.8, "mean_absolute_difference_in_changes_between_members_as_percent_of_their_mean_size": 133.3}}}, {"quantity": "the saddle's energy from the gas, in eV", "methods_and_checks": [{"for": ["0, (*Ge)₂(*GeH)GeCl, bond to *Ge (a back bond)", "0, (*Ge)₂(*GeH)GeCl, bond to *GeH (a dimer bond)"], "about": "Plane-wave PAW DFT on slabs in VASP 6.6.1, with no zero-point terms. A learned potential proposed the structures, r²SCAN+rVV10 converged them, and any other method is a single point on those. Where 17 saddles from the same search were set against experiments, mostly for small molecules on silicon and metals, r²SCAN+rVV10's energy from the gas was off by 0.38 eV on average (70% of their mean size), and too low in 16. Against seven measured activation energies of eliminations from silanes, halodisilanes and germanes in the gas, r²SCAN+rVV10 with zero-point terms was off by 0.18 eV on average (8%), and missed our mark on the changes between like reactions (0.28 eV off, or about 100% of their mean size). On those molecules ωB97M-V (7%) and CCSD(T) (5%) met our marks. The highest step of one atom's removal didn't predict the measured activation energies of eight whole etches of Si and SiO₂, and missed our mark. Three of those, all by halogens or their atoms, had a stage for which no path to a stable product was found, and the other five were off by 0.8 eV on average (about 80%). These checks, and any counts of repeated searches, are from calculations in our DFT code, another code. The quickest 26 of 28 steps that were searched afresh in both codes had the same sort of outcome, though in one a search found only a part of the path. Their r²SCAN+rVV10 barriers and other energies differed by a mean 0.018 eV (under 2%), and by at most 0.05 eV but for two reaction energies (0.13 and 0.28 eV), whose searches probably found different products. The other 2 weren't compared. RPBE has no dispersion term, so can put a state that dispersion binds, as it does a large adsorbed molecule, far too high. The methods' agreement is therefore also counted without it. A value “on a cluster” is a hybrid's on the slab, corrected to the named method on a cluster that is cut from it, and so isn't independent of that hybrid's."}, {"for": ["1, (*Ge)₂GeCl₂, bond to *Ge (a back bond)"], "about": "Plane-wave PAW DFT on slabs in VASP 6.6.1, with no zero-point terms. A learned potential proposed the structures, r²SCAN+rVV10 converged them, and any other method is a single point on those. Where 17 saddles from the same search were set against experiments, mostly for small molecules on silicon and metals, r²SCAN+rVV10's energy from the gas was off by 0.38 eV on average (70% of their mean size), and too low in 16. Against seven measured activation energies of eliminations from silanes, halodisilanes and germanes in the gas, r²SCAN+rVV10 with zero-point terms was off by 0.18 eV on average (8%), and missed our mark on the changes between like reactions (0.28 eV off, or about 100% of their mean size). On those molecules ωB97M-V (7%) and CCSD(T) (5%) met our marks. The highest step of one atom's removal didn't predict the measured activation energies of eight whole etches of Si and SiO₂, and missed our mark. Three of those, all by halogens or their atoms, had a stage for which no path to a stable product was found, and the other five were off by 0.8 eV on average (about 80%). These checks, and any counts of repeated searches, are from calculations in our DFT code, another code. The quickest 26 of 28 steps that were searched afresh in both codes had the same sort of outcome, though in one a search found only a part of the path. Their r²SCAN+rVV10 barriers and other energies differed by a mean 0.018 eV (under 2%), and by at most 0.05 eV but for two reaction energies (0.13 and 0.28 eV), whose searches probably found different products. The other 2 weren't compared. RPBE has no dispersion term, so can put a state that dispersion binds, as it does a large adsorbed molecule, far too high. The methods' agreement is therefore also counted without it."}], "members": [{"member": "0, (*Ge)₂(*GeH)GeCl, bond to *Ge (a back bond)", "r²SCAN+rVV10": 1.22, "HSE06-D3(BJ)": 1.32, "rev-vdW-DF2": 1.11, "RPBE": 1.84, "ωB97M-V on a cluster": 1.47}, {"member": "0, (*Ge)₂(*GeH)GeCl, bond to *GeH (a dimer bond)", "r²SCAN+rVV10": 1.22, "HSE06-D3(BJ)": 1.34, "rev-vdW-DF2": 1.09, "RPBE": 1.68, "ωB97M-V on a cluster": 1.52}, {"member": "1, (*Ge)₂GeCl₂, bond to *Ge (a back bond)", "note": "No path was found."}], "agreement": {"margin": 0.03, "all methods but RPBE and ωB97M-V on a cluster": {"on_each_member's_sign": {"agree": 2, "disagree": 0}, "on_each_pair's_order": {"agree": 0, "disagree": 0, "too_close_to_tell": 1}}, "all methods": {"on_each_member's_sign": {"agree": 2, "disagree": 0}, "on_each_pair's_order": {"agree": 0, "disagree": 1}}, "HSE06-D3(BJ) against r²SCAN+rVV10": {"on_each_member's_sign": {"agree": 2, "disagree": 0}, "on_each_pair's_order": {"agree": 0, "disagree": 0, "too_close_to_tell": 1}, "mean_difference": 0.11, "mean_absolute_difference_as_percent_of_the_mean_size": 9.0, "mean_absolute_difference_in_changes_between_members_as_percent_of_their_mean_size": null}, "rev-vdW-DF2 against r²SCAN+rVV10": {"on_each_member's_sign": {"agree": 2, "disagree": 0}, "on_each_pair's_order": {"agree": 0, "disagree": 0, "too_close_to_tell": 1}, "mean_difference": -0.12, "mean_absolute_difference_as_percent_of_the_mean_size": 9.8, "mean_absolute_difference_in_changes_between_members_as_percent_of_their_mean_size": null}, "RPBE against r²SCAN+rVV10": {"on_each_member's_sign": {"agree": 2, "disagree": 0}, "on_each_pair's_order": {"agree": 0, "disagree": 0, "too_close_to_tell": 1}, "mean_difference": 0.54, "mean_absolute_difference_as_percent_of_the_mean_size": 44.3, "mean_absolute_difference_in_changes_between_members_as_percent_of_their_mean_size": null}, "ωB97M-V on a cluster against r²SCAN+rVV10": {"on_each_member's_sign": {"agree": 2, "disagree": 0}, "on_each_pair's_order": {"agree": 0, "disagree": 0, "too_close_to_tell": 1}, "mean_difference": 0.275, "mean_absolute_difference_as_percent_of_the_mean_size": 22.5, "mean_absolute_difference_in_changes_between_members_as_percent_of_their_mean_size": null}}}, {"quantity": "the adsorption energy, in eV", "methods_and_checks": [{"for": ["0, (*Ge)₂(*GeH)GeCl, bond to *Ge (a back bond)", "0, (*Ge)₂(*GeH)GeCl, bond to *GeH (a dimer bond)"], "about": "Plane-wave PAW DFT on slabs in VASP 6.6.1, with no zero-point terms. A learned potential proposed the structures, r²SCAN+rVV10 converged them, and any other method is a single point on those. Where 17 saddles from the same search were set against experiments, mostly for small molecules on silicon and metals, r²SCAN+rVV10's energy from the gas was off by 0.38 eV on average (70% of their mean size), and too low in 16. Against seven measured activation energies of eliminations from silanes, halodisilanes and germanes in the gas, r²SCAN+rVV10 with zero-point terms was off by 0.18 eV on average (8%), and missed our mark on the changes between like reactions (0.28 eV off, or about 100% of their mean size). On those molecules ωB97M-V (7%) and CCSD(T) (5%) met our marks. The highest step of one atom's removal didn't predict the measured activation energies of eight whole etches of Si and SiO₂, and missed our mark. Three of those, all by halogens or their atoms, had a stage for which no path to a stable product was found, and the other five were off by 0.8 eV on average (about 80%). These checks, and any counts of repeated searches, are from calculations in our DFT code, another code. The quickest 26 of 28 steps that were searched afresh in both codes had the same sort of outcome, though in one a search found only a part of the path. Their r²SCAN+rVV10 barriers and other energies differed by a mean 0.018 eV (under 2%), and by at most 0.05 eV but for two reaction energies (0.13 and 0.28 eV), whose searches probably found different products. The other 2 weren't compared. RPBE has no dispersion term, so can put a state that dispersion binds, as it does a large adsorbed molecule, far too high. The methods' agreement is therefore also counted without it. A value “on a cluster” is a hybrid's on the slab, corrected to the named method on a cluster that is cut from it, and so isn't independent of that hybrid's."}, {"for": ["1, (*Ge)₂GeCl₂, bond to *Ge (a back bond)"], "about": "Plane-wave PAW DFT on slabs in VASP 6.6.1, with no zero-point terms. A learned potential proposed the structures, r²SCAN+rVV10 converged them, and any other method is a single point on those. Where 17 saddles from the same search were set against experiments, mostly for small molecules on silicon and metals, r²SCAN+rVV10's energy from the gas was off by 0.38 eV on average (70% of their mean size), and too low in 16. Against seven measured activation energies of eliminations from silanes, halodisilanes and germanes in the gas, r²SCAN+rVV10 with zero-point terms was off by 0.18 eV on average (8%), and missed our mark on the changes between like reactions (0.28 eV off, or about 100% of their mean size). On those molecules ωB97M-V (7%) and CCSD(T) (5%) met our marks. The highest step of one atom's removal didn't predict the measured activation energies of eight whole etches of Si and SiO₂, and missed our mark. Three of those, all by halogens or their atoms, had a stage for which no path to a stable product was found, and the other five were off by 0.8 eV on average (about 80%). These checks, and any counts of repeated searches, are from calculations in our DFT code, another code. The quickest 26 of 28 steps that were searched afresh in both codes had the same sort of outcome, though in one a search found only a part of the path. Their r²SCAN+rVV10 barriers and other energies differed by a mean 0.018 eV (under 2%), and by at most 0.05 eV but for two reaction energies (0.13 and 0.28 eV), whose searches probably found different products. The other 2 weren't compared. RPBE has no dispersion term, so can put a state that dispersion binds, as it does a large adsorbed molecule, far too high. The methods' agreement is therefore also counted without it."}], "members": [{"member": "0, (*Ge)₂(*GeH)GeCl, bond to *Ge (a back bond)", "r²SCAN+rVV10": -0.31, "HSE06-D3(BJ)": -0.33, "rev-vdW-DF2": -0.31, "RPBE": 0.12, "ωB97M-V on a cluster": -0.28}, {"member": "0, (*Ge)₂(*GeH)GeCl, bond to *GeH (a dimer bond)", "r²SCAN+rVV10": -0.27, "HSE06-D3(BJ)": -0.29, "rev-vdW-DF2": -0.28, "RPBE": 0.0, "ωB97M-V on a cluster": -0.24}, {"member": "1, (*Ge)₂GeCl₂, bond to *Ge (a back bond)", "r²SCAN+rVV10": -0.22, "HSE06-D3(BJ)": -0.27, "rev-vdW-DF2": -0.24, "RPBE": -0.01}], "agreement": {"margin": 0.03, "all methods but RPBE and ωB97M-V on a cluster": {"on_each_member's_sign": {"agree": 3, "disagree": 0}, "on_each_pair's_order": {"agree": 1, "disagree": 0, "too_close_to_tell": 2}}, "all methods": {"on_each_member's_sign": {"agree": 0, "disagree": 1, "too_close_to_tell": 2}, "on_each_pair's_order": {"agree": 0, "disagree": 2, "too_close_to_tell": 1}}, "HSE06-D3(BJ) against r²SCAN+rVV10": {"on_each_member's_sign": {"agree": 3, "disagree": 0}, "on_each_pair's_order": {"agree": 2, "disagree": 0, "too_close_to_tell": 1}, "mean_difference": -0.03, "mean_absolute_difference_as_percent_of_the_mean_size": 11.2, "mean_absolute_difference_in_changes_between_members_as_percent_of_their_mean_size": 33.3}, "rev-vdW-DF2 against r²SCAN+rVV10": {"on_each_member's_sign": {"agree": 3, "disagree": 0}, "on_each_pair's_order": {"agree": 2, "disagree": 0, "too_close_to_tell": 1}, "mean_difference": -0.01, "mean_absolute_difference_as_percent_of_the_mean_size": 3.8, "mean_absolute_difference_in_changes_between_members_as_percent_of_their_mean_size": 22.2}, "RPBE against r²SCAN+rVV10": {"on_each_member's_sign": {"agree": 0, "disagree": 1, "too_close_to_tell": 2}, "on_each_pair's_order": {"agree": 0, "disagree": 2, "too_close_to_tell": 1}, "mean_difference": 0.303, "mean_absolute_difference_as_percent_of_the_mean_size": 113.8, "mean_absolute_difference_in_changes_between_members_as_percent_of_their_mean_size": 244.4}, "ωB97M-V on a cluster against r²SCAN+rVV10": {"on_each_member's_sign": {"agree": 2, "disagree": 0}, "on_each_pair's_order": {"agree": 1, "disagree": 0}, "mean_difference": 0.03, "mean_absolute_difference_as_percent_of_the_mean_size": 10.3, "mean_absolute_difference_in_changes_between_members_as_percent_of_their_mean_size": 0.0}}}, {"quantity": "the reaction energy, in eV", "methods_and_checks": [{"for": ["0, (*Ge)₂(*GeH)GeCl, bond to *Ge (a back bond)", "0, (*Ge)₂(*GeH)GeCl, bond to *GeH (a dimer bond)"], "about": "Plane-wave PAW DFT on slabs in VASP 6.6.1, with no zero-point terms. A learned potential proposed the structures, r²SCAN+rVV10 converged them, and any other method is a single point on those. Where 17 saddles from the same search were set against experiments, mostly for small molecules on silicon and metals, r²SCAN+rVV10's energy from the gas was off by 0.38 eV on average (70% of their mean size), and too low in 16. Against seven measured activation energies of eliminations from silanes, halodisilanes and germanes in the gas, r²SCAN+rVV10 with zero-point terms was off by 0.18 eV on average (8%), and missed our mark on the changes between like reactions (0.28 eV off, or about 100% of their mean size). On those molecules ωB97M-V (7%) and CCSD(T) (5%) met our marks. The highest step of one atom's removal didn't predict the measured activation energies of eight whole etches of Si and SiO₂, and missed our mark. Three of those, all by halogens or their atoms, had a stage for which no path to a stable product was found, and the other five were off by 0.8 eV on average (about 80%). These checks, and any counts of repeated searches, are from calculations in our DFT code, another code. The quickest 26 of 28 steps that were searched afresh in both codes had the same sort of outcome, though in one a search found only a part of the path. Their r²SCAN+rVV10 barriers and other energies differed by a mean 0.018 eV (under 2%), and by at most 0.05 eV but for two reaction energies (0.13 and 0.28 eV), whose searches probably found different products. The other 2 weren't compared. RPBE has no dispersion term, so can put a state that dispersion binds, as it does a large adsorbed molecule, far too high. The methods' agreement is therefore also counted without it. A value “on a cluster” is a hybrid's on the slab, corrected to the named method on a cluster that is cut from it, and so isn't independent of that hybrid's."}, {"for": ["1, (*Ge)₂GeCl₂, bond to *Ge (a back bond)"], "about": "Plane-wave PAW DFT on slabs in VASP 6.6.1, with no zero-point terms. A learned potential proposed the structures, r²SCAN+rVV10 converged them, and any other method is a single point on those. Where 17 saddles from the same search were set against experiments, mostly for small molecules on silicon and metals, r²SCAN+rVV10's energy from the gas was off by 0.38 eV on average (70% of their mean size), and too low in 16. Against seven measured activation energies of eliminations from silanes, halodisilanes and germanes in the gas, r²SCAN+rVV10 with zero-point terms was off by 0.18 eV on average (8%), and missed our mark on the changes between like reactions (0.28 eV off, or about 100% of their mean size). On those molecules ωB97M-V (7%) and CCSD(T) (5%) met our marks. The highest step of one atom's removal didn't predict the measured activation energies of eight whole etches of Si and SiO₂, and missed our mark. Three of those, all by halogens or their atoms, had a stage for which no path to a stable product was found, and the other five were off by 0.8 eV on average (about 80%). These checks, and any counts of repeated searches, are from calculations in our DFT code, another code. The quickest 26 of 28 steps that were searched afresh in both codes had the same sort of outcome, though in one a search found only a part of the path. Their r²SCAN+rVV10 barriers and other energies differed by a mean 0.018 eV (under 2%), and by at most 0.05 eV but for two reaction energies (0.13 and 0.28 eV), whose searches probably found different products. The other 2 weren't compared. RPBE has no dispersion term, so can put a state that dispersion binds, as it does a large adsorbed molecule, far too high. The methods' agreement is therefore also counted without it."}], "members": [{"member": "0, (*Ge)₂(*GeH)GeCl, bond to *Ge (a back bond)", "r²SCAN+rVV10": 0.13, "HSE06-D3(BJ)": 0.2, "rev-vdW-DF2": 0.13, "RPBE": 0.62, "ωB97M-V on a cluster": 0.17}, {"member": "0, (*Ge)₂(*GeH)GeCl, bond to *GeH (a dimer bond)", "note": "It's to the lowest product found. The path's own is -0.11 eV in r²SCAN+rVV10.", "r²SCAN+rVV10": -0.48, "HSE06-D3(BJ)": -0.48, "rev-vdW-DF2": -0.42, "RPBE": 0.26}, {"member": "1, (*Ge)₂GeCl₂, bond to *Ge (a back bond)", "r²SCAN+rVV10": -0.13, "HSE06-D3(BJ)": -0.04, "rev-vdW-DF2": -0.1, "RPBE": 0.23}], "agreement": {"margin": 0.03, "all methods but RPBE and ωB97M-V on a cluster": {"on_each_member's_sign": {"agree": 3, "disagree": 0}, "on_each_pair's_order": {"agree": 3, "disagree": 0}}, "all methods": {"on_each_member's_sign": {"agree": 1, "disagree": 2}, "on_each_pair's_order": {"agree": 2, "disagree": 0, "too_close_to_tell": 1}}, "HSE06-D3(BJ) against r²SCAN+rVV10": {"on_each_member's_sign": {"agree": 3, "disagree": 0}, "on_each_pair's_order": {"agree": 3, "disagree": 0}, "mean_difference": 0.0533, "mean_absolute_difference_as_percent_of_the_mean_size": 21.6, "mean_absolute_difference_in_changes_between_members_as_percent_of_their_mean_size": 14.8}, "rev-vdW-DF2 against r²SCAN+rVV10": {"on_each_member's_sign": {"agree": 3, "disagree": 0}, "on_each_pair's_order": {"agree": 3, "disagree": 0}, "mean_difference": 0.03, "mean_absolute_difference_as_percent_of_the_mean_size": 12.2, "mean_absolute_difference_in_changes_between_members_as_percent_of_their_mean_size": 9.8}, "RPBE against r²SCAN+rVV10": {"on_each_member's_sign": {"agree": 1, "disagree": 2}, "on_each_pair's_order": {"agree": 2, "disagree": 0, "too_close_to_tell": 1}, "mean_difference": 0.53, "mean_absolute_difference_as_percent_of_the_mean_size": 214.9, "mean_absolute_difference_in_changes_between_members_as_percent_of_their_mean_size": 62.3}}}]}